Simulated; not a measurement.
{"formula": "SrGeTeO6", "space_group": "P312", "property": "point defect", "of": {"defect": "Cr on Te's site"}, "method": {"name": "r²SCAN supercell at one k-point, searched from several starting structures in PBEsol, relaxed in VASP, given its energies by single points in our DFT code, corrected for its size, and set against HSE06's band edges", "program": "VASP 6.6.1 for the supercells' structures, with our DFT code for their energies, our DFT code for the band edges and the permittivity, and pydefect 0.10.1 for the correction", "known_error": "Twenty-nine levels of Ti to Cu, nearly all in tetrahedral semiconductors, were 0.2 eV from measured ones on average, but both in gaps of over 3.5 eV were 0.8 too high; formation energies were 0.5 eV off for Schottky and Frenkel pairs, nearly all in halides, and a like calculation of neutral oxygen vacancies was 0.8 eV off. All those tests but the oxygen vacancies' had VASP's energies for the supercells, and not our DFT code's. The cells weren't relaxed again in our DFT code, which would usually change the energies only slightly. A capture's relaxation and emission peak are more sensitive to that."}, "notes": ["Charges from +2 to −4 were calculated, in a supercell of 72 atoms whose images lie 10.2 Å apart. There, at one mean-value k-point, away from Γ, VASP relaxed 33 defect structures with PBEsol, and then, with r²SCAN, the best at each charge that the defect held. A relaxation stops, often at its first step in the second functional, once it is predicted to gain under 4 meV more in the first or 8 meV in the second, and that gain is counted. One that runs out of steps may have up to 50 meV left. The size correction (after Kumagai and Oba) uses a static permittivity of 6.9 to 10.1 by axis.", "The remaining notes are on the crystal's structure and ground state.", "The gap in r²SCAN is typically 20 to 30% too narrow, by our tests."], "caution": "Some of these results are doubtful; see the notes after them.", "structure": {"cell": {"a": 5.079, "c": 5.442}, "sites": [["Sr", "1a", 0, 0, 0], ["Ge", "1d", "1/3", "2/3", 0.5], ["Te", "1f", "2/3", "1/3", 0.5], ["O", "6l", 0.004, 0.3823, 0.6977]], "relaxed_in": "r²SCAN", "starting_structure": "a measured one from the Crystallography Open Database"}, "values": {"host_band_gap_eV": 5.13, "stable_charges": null, "transition_levels": [{"charges": "+2/+1", "above_valence_band_eV": null, "below_conduction_band_eV": null}, {"charges": "+1/0", "above_valence_band_eV": null, "below_conduction_band_eV": null}, {"charges": "0/-1", "above_valence_band_eV": 2.58, "below_conduction_band_eV": 2.55}, {"charges": "-1/-2", "above_valence_band_eV": 3.94, "below_conduction_band_eV": 1.19}], "formation_energy_with_fermi_level_at_valence_band_top_eV": {"+2": null, "+1": 1.27, "0": 2.38, "-1": 4.96, "-2": 8.9, "-3": 14.32, "-4": 19.63}, "formation_energy_with_fermi_level_in_mid_gap_eV": 2.38, "growth_for_these_energies": {"favours_the_defect": "most", "chemical_potentials_from_elements_at_0_K_eV": {"Cr": -4.01, "Te": -1.0}, "in_equilibrium_with": ["solid GeO₂ from the Materials Project", "solid SrCrO₄ from the Materials Project"]}, "unpaired_electrons": {"+2": null, "+1": 1, "0": 0, "-1": 1, "-2": 2}, "capture_of_a_carrier": {"charge_before": -1, "captures": "hole", "zero_phonon_line_eV": 2.58, "relaxation_energy_eV": 0.83, "mean_phonon_energy_meV": 67, "huang_rhys_factor": 12.3, "classical_barrier_to_nonradiative_capture_eV": 0.92, "emission_peak_if_radiative_eV": 1.75, "emission_width_at_300_K_eV": 0.6}}, "ground_state": {"method": "r²SCAN", "program": "our DFT code", "energy_above_hull_meV_per_atom": 0, "magnetic_order": "none"}, "notes_on_the_results": {"notes": ["Aligned by the mean electrostatic potential, HSE06's valence-band top lies 0.84 eV below r²SCAN's, and its conduction-band bottom 0.33 eV above r²SCAN's, whose gap is 3.96 eV with the supercell's settings. These values leave out spin–orbit coupling, which hardly changes the ground state's gap. Unless it is said below, a deep level stays put while those edges move, so its depth changes by that edge's shift.", "The formation energies and levels are from single points in our DFT code with r²SCAN, at the same k-point, on the structures that VASP relaxed: the perfect cell's and the defect's at charges of +2, +1, 0, −1, −2, −3 and −4. The elements' energies are our DFT code's too, as the chemical potentials are. The structures, the spins, the orbitals that decide which states count and the relaxation that follows a capture are VASP's. So are r²SCAN's own gap and band edges above, and the energy by which the perfect crystal traps a carrier, which therefore compares only roughly with the energies here.", "At a charge of 0, it has 6 O at 1.83 Å, where Te had 6 O at 1.93 Å. At a charge of −1, with one unpaired electron and 84% of the atoms' spin on one Cr, it has 6 O at 1.87 Å, where Te had 6 O at 1.93 Å. At a charge of +1, with one unpaired electron and 69% of the atoms' spin on one O, it has 6 O at 1.70 to 2.13 Å, where Te had 6 O at 1.93 Å, and lies 0.3 Å off the site. At a charge of +2, it has 6 O at 1.70 to 1.94 Å, where Te had 6 O at 1.93 Å, and lies 0.4 Å off the site, and two O have formed a bond of 1.50 Å. At a charge of −2, with two unpaired electrons and 92% of the atoms' spin on one Cr, it has 6 O at 1.87 to 1.97 Å, where Te had 6 O at 1.93 Å.", "At a charge of −1 the defect can capture a hole from the valence-band top, which frees 2.58 eV. The atoms then move, by 1.8 amu^½ Å in mass-weighted distance, and give 0.83 eV to phonons, so the emission peaks at 1.75 eV. Of that relaxation, 0.42 eV is the correction for the cell's size, mostly for the ions' polarisation beyond it. The motion and its forces are only those within the cell. By the forces that set off that motion, the phonons' mean energy is 67 meV, and so the Huang–Rhys factor is 12. That makes the band 0.56 eV wide at half its height in the cold, and 0.60 eV at 300 K. The two states' parabolas cross 0.92 eV up, which is the classical barrier to capture without light. Any error in HSE06's gap passes into these energies. Stiff modes rule the phonons' mean energy, so the Huang–Rhys factor is a lower bound. This isn't the light of a transition within Cr's own d or f shells, which wasn't calculated. The hole is taken from its band's edge, though by this method it first traps itself in this crystal, by 0.89 eV, which would lower the zero-phonon line by as much. In our tests in GaN, this method's emission peaks were 0.15 to 0.9 eV too low.", "At a charge of −2 at least one starting structure didn't settle, or rearranged the whole cell, and is left out. Where Cr has a partly filled d or f shell, its levels are less sure, since r²SCAN misplaces such a shell. At a charge of +2 a state with two unpaired electrons lay lowest in PBEsol, but had some of its charge in a band. So the one that was kept, with no unpaired electrons, may be an excited state, and that charge more stable than it seems. At a charge of −4 a state with two unpaired electrons lay lowest in PBEsol, but had some of its charge in a band. So the one that was kept, with four unpaired electrons, may be an excited state, and that charge more stable than it seems. At a charge of −3 a state with one unpaired electron lay lowest in PBEsol, but had some of its charge in a band. So the one that was kept, with three unpaired electrons, may be an excited state, and that charge more stable than it seems.", "O₂ is taken as no richer than at 1000 K and 1 bar, and all else is at 0 K. With the Fermi level less than 0.68 eV below the conduction-band bottom its energy is below zero, so it would form until it had pushed the Fermi level back.", "The size correction reaches 3.3 eV, so the energy at a charge of −3 and −4 is less sure. By this method, but for the move of the valence-band top to HSE06's, the last hole at a charge of +2 and +1 is bound hardly more deeply, if at all, than one that traps itself in the perfect crystal, which gains 0.89 eV with its self-interaction avoided. So it may belong or pass to the host, and those charges may not be stable. An electron that might trap itself beside it wasn't sought. This Cr has no valence electron left to give once the defect's charge is 0, so at +2 the further holes are on the host's atoms. Only the nearest neighbours are listed, so longer bonds may be left out. HSE06 often makes so wide a gap too narrow, by a few tenths of an eV or, in the widest, by over 2 eV, so levels may lie further from one edge or both than is given, and one just inside the true gap may be missed. The edges' error also passes into the formation energies of charged states, and of those with a shallow or localised carrier.", "With two or more holes, this defect may have a lower structure than the search found, since the atoms around it can then bond or move in more ways than were tried. So the values that this is likeliest to change aren't given, and the others are for the structures that were found."]}, "run_times": {"this_property": ["Our DFT code, r²SCAN single point, 9 runs: from 11 s (9 atoms, 81 k-points) to 53 s (72 atoms, 1 k-point) on 4 vCPUs, summing to 5.2 min.", "Our DFT code, HSE06 single point with band energies (9 atoms, 4×4×4 k-mesh, bands at 1 k-point): 19 s on 16 vCPUs (AMD EPYC).", "Our DFT code, r²SCAN single point with band energies (9 atoms, 6×6×6 k-mesh, bands at 4 k-points): 11 s on 4 vCPUs (AMD EPYC).", "Our DFT code, r²SCAN DFPT Γ-point phonons, permittivity and Born charges with their ground state (9 atoms, 81 k-points, further k-points of its own for the field's response): 14 s on 16 vCPUs (AMD EPYC).", "pydefect, finite-size charge corrections, 38 runs: 1 to 4 s each on 4 vCPUs (AMD EPYC), summing to 1.7 min.", "Its runs, timed or not, include those on the perfect crystal, and any on an element, but not those behind its hull of competing phases."]}}